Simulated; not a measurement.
{"formula": "Rb2PdC2", "space_group": "P-3m1", "property": "Bader charges", "method": {"name": "r²SCAN, with Bader's analysis of the density", "program": "our DFT code", "known_error": "In our tests on over 100 crystals, our DFT code's and VASP's mean charges of an element differed by 0.01 e in the median, and by about 0.3 e at most, in perchlorates, where our DFT code's match a calculation with all the electrons."}, "notes": ["A Bader charge is not an oxidation state: in a salt it's usually smaller, and in an alloy it also counts how the atoms share the space.", "Our own script averages the atoms' charges, and gives any maximum of the density on a bond between two like atoms of a non-metal or metalloid to those atoms.", "The remaining notes are on the crystal's structure and ground state.", "In an intermetallic compound, boride, carbide or silicide of a transition metal, the gap in r²SCAN can be too wide as well as too narrow."], "values": {"mean_charges_e": {"Rb": 0.78, "Pd": -0.28, "C": -0.64}, "mean_basin_volumes_Å3": {"Rb": 30.5, "Pd": 34.3, "C": 17.8}}, "structure": {"cell": {"a": 5.386, "c": 5.267}, "sites": [["Rb", "2d", "1/3", "2/3", 0.2834], ["Pd", "1a", 0, 0, 0], ["C", "2c", 0, 0, 0.3801]], "relaxed_in": "r²SCAN", "starting_structure": "a measured one from the Crystallography Open Database"}, "ground_state": {"method": "r²SCAN", "program": "our DFT code", "energy_above_hull_meV_per_atom": 0, "magnetic_order": "none"}, "run_times": {"this_property": ["Our DFT code, r²SCAN single point with Bader charges (5 atoms, 336 k-points): 6 s on 4 vCPUs (AMD EPYC)."]}}